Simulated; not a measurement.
{"formula": "Ca3Cu8Ga3", "space_group": "C2/m", "property": "plasma frequency and Fermi velocity", "method": {"name": "r²SCAN", "program": "The DFT code and BoltzTraP2 26.3.1", "known_error": "In our tests on 28 metals, its plasma frequencies missed the measured ones by 13% in the median and were mostly too high, most of all in the magnets Fe and FeSn, at 1.7 and 2.6 times the measured."}, "notes": ["BoltzTraP2 interpolated the bands from 5731 irreducible k-points. The sums over the Fermi surface are at 300 K, without spin–orbit coupling. The plasma frequency is Drude's, unscreened. All electrons are taken to have one mean free path λ, which isn't calculated. Correlations that make electrons heavier are left out."], "structure": {"cell": {"a": 15.044, "b": 4.197, "c": 8.81, "beta": 124.23}, "sites": [["Ca", "2a", 0, 0, 0], ["Ca", "4i", 0.304, 0, 0.3202], ["Cu", "4i", 0.1185, 0, 0.3928], ["Cu", "4i", 0.1221, 0, 0.8352], ["Cu", "4i", 0.3338, 0, 0.694], ["Cu", "4i", 0.4977, 0, 0.2948], ["Ga", "2c", 0, 0, 0.5], ["Ga", "4i", 0.3249, 0, 0.9802]], "relaxed_in": "r²SCAN", "starting_structure": "a calculated one from the Alexandria database"}, "values": {"plasma_frequency_eV": 4.4, "rms_fermi_velocity_1e5_m_per_s": 5.48, "resistivity_times_mean_free_path_1e-16_ohm_m2": 15.0, "lowest_plasma_frequency_eV": 3.89, "highest_plasma_frequency_eV": 4.91, "resistivity_times_mean_free_path_along_best_axis_1e-16_ohm_m2": 11.6, "resistivity_times_mean_free_path_along_worst_axis_1e-16_ohm_m2": 19.2}, "ground_state": {"method": "r²SCAN", "program": "dft", "energy_above_hull_meV_per_atom": 53, "magnetic_order": "none"}, "notes_on_the_results": {"notes": ["The plasma frequency is 4.91 eV along b, 4.35 at 14° from the normal to the ab plane and 3.89 at 14° from a, with a root mean square of 4.40. On their own k-mesh, these sums have 0.41 states per eV and atom at the Fermi level.", "The resistivity times λ is 11.6 × 10⁻¹⁶ Ω m² along b, 16.4 at 12° from the normal to the ab plane and 19.2 at 12° from a, with a harmonic mean of 15.0."]}, "run_times": {"this_property": ["r²SCAN single point with band energies, 18 runs (14 atoms, 225 k-points): from 14 s (bands at 95 k-points) to 63 s (bands at 716 k-points) on 16 vCPUs, summing to 13 min.", "BoltzTraP2, band interpolation and Boltzmann transport, 4 runs (14 atoms, 8 bands): from 4 s (95 irreducible k-points) to 18 s (1,960 irreducible k-points) on 4 vCPUs (AMD EPYC), summing to 33 s.", "BoltzTraP2, band interpolation and Boltzmann transport (14 atoms, 8 bands, 5,731 irreducible k-points): 82 s on 32 vCPUs (AMD EPYC).", "Together these used 4.1 vCPU-hours."]}}